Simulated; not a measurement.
{"formula": "Ag5SbS4", "space_group": "Cmc2_1", "property": "Raman spectrum", "method": {"name": "harmonic modes at Γ, from force constants, Born charges and Raman tensors by perturbation theory in r²SCAN, with Placzek's formula for a powder's areas at 532 nm and 300 K, off resonance", "program": "The DFT code, with our own scripts for the modes, their symmetries and their areas", "known_error": "In our tests on 40 insulators, half of 110 measured Raman lines were met within 1.4%, and nine in ten within 7%; the line of largest area was the one that is measured strongest in 8 of 10 crystals (whose spectra we took from memory), and no efficiency was set against a measured one."}, "notes": ["Strongest means of largest area. Widths aren't calculated, and a narrow line may stand taller.", "Only a few kinds of bond are examined in naming a mode's motion, so it may also stretch others.", "Polar modes are given at their transverse frequencies, with only the Raman area that is scattered within about 15 cm⁻¹ of those. Their longitudinal and oblique waves scatter at other frequencies, and are left out of the lines, the total and the shares.", "Stability away from Γ wasn't calculated.", "The values leave out spin–orbit coupling.", "The remaining notes are on the crystal's structure and ground state.", "r²SCAN puts Cu's and Ag's filled d levels too high, so such a compound's gap is typically 0.6 to 1.1 eV too narrow, and can close."], "caution": "Some of these results are doubtful; see the notes after them.", "values": {"lines_allowed_by_symmetry": 57, "strongest_line_cm-1": 335, "strongest_line_percent_of_area": 45, "strongest_line_efficiency_1e-9_per_cm_per_sr": 7300, "total_efficiency_1e-9_per_cm_per_sr": 16000, "lines": [{"frequency_cm-1": 12, "symmetry": "A2", "area_percent_of_strongest": null, "kinetic_energy_and_motion": "Ag 98%"}, {"frequency_cm-1": 13, "symmetry": "B1", "area_percent_of_strongest": null, "kinetic_energy_and_motion": "Ag 97%"}, {"frequency_cm-1": 22, "symmetry": "B1", "area_percent_of_strongest": null, "kinetic_energy_and_motion": "Ag 88%"}, {"frequency_cm-1": 26, "symmetry": "A2", "area_percent_of_strongest": null, "kinetic_energy_and_motion": "Ag 93%"}, {"frequency_cm-1": 28, "symmetry": "B2", "area_percent_of_strongest": null, "kinetic_energy_and_motion": "Ag 98%"}, {"frequency_cm-1": 31, "symmetry": "A1", "area_percent_of_strongest": null, "kinetic_energy_and_motion": "Ag 85%"}, {"frequency_cm-1": 38, "symmetry": "A2", "area_percent_of_strongest": null, "kinetic_energy_and_motion": "Ag 97%"}, {"frequency_cm-1": 38, "symmetry": "A1", "area_percent_of_strongest": null, "kinetic_energy_and_motion": "Ag 93%"}, {"frequency_cm-1": 38, "symmetry": "A1", "area_percent_of_strongest": null, "kinetic_energy_and_motion": "Ag 77%, Sb 15%"}, {"frequency_cm-1": 42, "symmetry": "A2", "area_percent_of_strongest": null, "kinetic_energy_and_motion": "Ag 62%, Sb 28%"}, {"frequency_cm-1": 46, "symmetry": "B2", "area_percent_of_strongest": null, "kinetic_energy_and_motion": "Ag 99%"}, {"frequency_cm-1": 48, "symmetry": "B1", "area_percent_of_strongest": null, "kinetic_energy_and_motion": "Ag 82%"}, {"frequency_cm-1": 53, "symmetry": "B2", "area_percent_of_strongest": "<1", "kinetic_energy_and_motion": "Ag 74%"}, {"frequency_cm-1": 55, "symmetry": "B1", "area_percent_of_strongest": "<1", "kinetic_energy_and_motion": "Ag 93%"}, {"frequency_cm-1": 57, "symmetry": "B2", "area_percent_of_strongest": 2, "kinetic_energy_and_motion": "Ag 79%, S 17%"}, {"frequency_cm-1": 58, "symmetry": "A1", "area_percent_of_strongest": 10, "kinetic_energy_and_motion": "Ag 62%, Sb 30%"}, {"frequency_cm-1": 59, "symmetry": "A2", "area_percent_of_strongest": 1, "kinetic_energy_and_motion": "Ag 66%, Sb 18%, S 15%"}, {"frequency_cm-1": 62, "symmetry": "B1", "area_percent_of_strongest": "<1", "kinetic_energy_and_motion": "Ag 66%, S 17%, Sb 17%"}, {"frequency_cm-1": 64, "symmetry": "A1", "area_percent_of_strongest": 7, "kinetic_energy_and_motion": "Ag 72%"}, {"frequency_cm-1": 65, "symmetry": "A2", "area_percent_of_strongest": 2, "kinetic_energy_and_motion": "Ag 99%"}, {"frequency_cm-1": 68, "symmetry": "B2", "area_percent_of_strongest": 8, "kinetic_energy_and_motion": "Ag 71%, Sb 23%"}, {"frequency_cm-1": 75, "symmetry": "A1", "area_percent_of_strongest": 5, "kinetic_energy_and_motion": "Ag 77%, S 19%"}, {"frequency_cm-1": 78, "symmetry": "B2", "area_percent_of_strongest": 1, "kinetic_energy_and_motion": "Ag 64%, Sb 29%"}, {"frequency_cm-1": 78, "symmetry": "B1", "area_percent_of_strongest": 3, "kinetic_energy_and_motion": "Ag 73%, Sb 15%"}, {"frequency_cm-1": 80, "symmetry": "A2", "area_percent_of_strongest": "<1", "kinetic_energy_and_motion": "Ag 75%"}, {"frequency_cm-1": 87, "symmetry": "B2", "area_percent_of_strongest": "<1", "kinetic_energy_and_motion": "Ag 44%, Sb 41%"}, {"frequency_cm-1": 91, "symmetry": "A1", "area_percent_of_strongest": 16, "kinetic_energy_and_motion": "Ag 57%, Sb 34%"}, {"frequency_cm-1": 95, "symmetry": "B1", "area_percent_of_strongest": 5, "kinetic_energy_and_motion": "Ag 77%, S 17%"}, {"frequency_cm-1": 102, "symmetry": "B2", "area_percent_of_strongest": "<1", "kinetic_energy_and_motion": "Ag 84%"}, {"frequency_cm-1": 104, "symmetry": "A1", "area_percent_of_strongest": "<1", "kinetic_energy_and_motion": "Ag 94%"}, {"frequency_cm-1": 107, "symmetry": "A2", "area_percent_of_strongest": "<1", "kinetic_energy_and_motion": "Ag 70%, Sb 20%"}, {"frequency_cm-1": 110, "symmetry": "A1", "area_percent_of_strongest": 7, "kinetic_energy_and_motion": "Ag 54%, Sb 35%"}, {"frequency_cm-1": 117, "symmetry": "B2", "area_percent_of_strongest": "<1", "kinetic_energy_and_motion": "Ag 55%, Sb 31%"}, {"frequency_cm-1": 152, "symmetry": "A2", "area_percent_of_strongest": 1, "kinetic_energy_and_motion": "S 93%; stretches Ag–S"}, {"frequency_cm-1": 188, "symmetry": "A1", "area_percent_of_strongest": 1, "kinetic_energy_and_motion": "S 97%; stretches Ag–S"}, {"frequency_cm-1": 195, "symmetry": "B1", "area_percent_of_strongest": 3, "kinetic_energy_and_motion": "S 70%, Ag 27%; stretches Ag–S"}, {"frequency_cm-1": 200, "symmetry": "B1", "area_percent_of_strongest": 2, "kinetic_energy_and_motion": "S 88%; stretches Ag–S"}, {"frequency_cm-1": 204, "symmetry": "A2", "area_percent_of_strongest": "<1", "kinetic_energy_and_motion": "S 86%; stretches Ag–S"}, {"frequency_cm-1": 207, "symmetry": "B2", "area_percent_of_strongest": 3, "kinetic_energy_and_motion": "S 72%, Ag 26%; stretches Ag–S"}, {"frequency_cm-1": 208, "symmetry": "B1", "area_percent_of_strongest": 3, "kinetic_energy_and_motion": "S 84%, Ag 16%; stretches Ag–S"}, {"frequency_cm-1": 210, "symmetry": "A1", "area_percent_of_strongest": 8, "kinetic_energy_and_motion": "S 77%, Ag 22%; stretches Ag–S"}, {"frequency_cm-1": 223, "symmetry": "A2", "area_percent_of_strongest": 5, "kinetic_energy_and_motion": "S 91%; stretches Ag–S"}, {"frequency_cm-1": 229, "symmetry": "B2", "area_percent_of_strongest": "<1", "kinetic_energy_and_motion": "S 78%, Ag 20%; stretches Ag–S"}, {"frequency_cm-1": 233, "symmetry": "A1", "area_percent_of_strongest": 3, "kinetic_energy_and_motion": "S 91%; stretches Ag–S"}, {"frequency_cm-1": 240, "symmetry": "A1", "area_percent_of_strongest": 4, "kinetic_energy_and_motion": "S 85%; stretches Ag–S"}, {"frequency_cm-1": 242, "symmetry": "B2", "area_percent_of_strongest": "<1", "kinetic_energy_and_motion": "S 92%; stretches Ag–S"}, {"frequency_cm-1": 244, "symmetry": "A1", "area_percent_of_strongest": 2, "kinetic_energy_and_motion": "S 77%; stretches Ag–S"}, {"frequency_cm-1": 249, "symmetry": "B2", "area_percent_of_strongest": "<1", "kinetic_energy_and_motion": "S 95%; stretches Ag–S"}, {"frequency_cm-1": 256, "symmetry": "A2", "area_percent_of_strongest": 3, "kinetic_energy_and_motion": "S 87%; stretches Ag–S"}, {"frequency_cm-1": 256, "symmetry": "B1", "area_percent_of_strongest": "<1", "kinetic_energy_and_motion": "S 98%; stretches Ag–S"}, {"frequency_cm-1": 261, "symmetry": "B2", "area_percent_of_strongest": "<1", "kinetic_energy_and_motion": "S 87%; stretches Ag–S"}, {"frequency_cm-1": 294, "symmetry": "B2", "area_percent_of_strongest": 4, "kinetic_energy_and_motion": "S 86%; stretches Sb–S"}, {"frequency_cm-1": 295, "symmetry": "B1", "area_percent_of_strongest": 7, "kinetic_energy_and_motion": "S 81%, Sb 19%; stretches Sb–S"}, {"frequency_cm-1": 298, "symmetry": "A1", "area_percent_of_strongest": 1, "kinetic_energy_and_motion": "S 86%; stretches Sb–S and Ag–S"}, {"frequency_cm-1": 300, "symmetry": "A2", "area_percent_of_strongest": "<1", "kinetic_energy_and_motion": "S 81%, Sb 19%; stretches Sb–S"}, {"frequency_cm-1": 335, "symmetry": "A1", "area_percent_of_strongest": 100, "kinetic_energy_and_motion": "S 86%; stretches Sb–S"}, {"frequency_cm-1": 345, "symmetry": "B2", "area_percent_of_strongest": "<1", "kinetic_energy_and_motion": "S 88%; stretches Sb–S"}], "optical_modes_by_where_symmetry_allows_them": {"Raman": "13A2", "Raman and infrared": "16A1 + 12B1 + 16B2"}, "mean_electronic_permittivity": 8.71}, "structure": {"cell": {"a": 7.79, "b": 12.387, "c": 8.811}, "sites": [["Ag", "4a", 0, 0.1426, 0], ["Ag", "8b", 0.1927, 0.0592, 0.3485], ["Ag", "8b", 0.1845, 0.3776, 0.161], ["Sb", "4a", 0, 0.3267, 0.5645], ["S", "4a", 0, 0.0254, 0.6522], ["S", "4a", 0, 0.4843, 0.9713], ["S", "8b", 0.2318, 0.2659, 0.3974]], "relaxed_in": "r²SCAN", "starting_structure": "a measured one from the Crystallography Open Database"}, "ground_state": {"method": "r²SCAN", "program": "dft", "energy_above_hull_meV_per_atom": 8, "magnetic_order": "none"}, "notes_on_the_results": {"notes": ["Its lines under 50 cm⁻¹ aren't counted among the strongest, in the shares or in the efficiencies. They lie close to the laser's own line, and their areas go nearly as the inverse square of an unsure frequency. As calculated, and in percent of the strongest line above 50 cm⁻¹, those areas are 2 at 12, 4 at 13, 1 at 22, under 1 at 26, under 1 at 28, 7 at 31, under 1 at 38, 19 at 38, 5 at 38, 2 at 42, 4 at 46 and under 1 at 48 cm⁻¹.", "In the vibration at 335 cm⁻¹, with the largest move of an atom taken as 0.1 Å, the first-order changes of length include +0.09 to +0.12 Å for Sb–S (2.45 to 2.48 Å long, and changing most at 2.45) and −0.03 to +0.01 Å for Ag–S (2.48 to 2.74 Å long, and changing most at 2.54).", "For the three strongest lines above 50 cm⁻¹, the sites with at least 15% of the kinetic energy are: S3 (64%) and S2 (22%) in the A1 line at 335 cm⁻¹; Sb (34%), Ag2 (28%) and Ag3 (27%) in the A1 line at 91 cm⁻¹; Ag2 (52%) and Sb (30%) in the A1 line at 58 cm⁻¹. An element's sites are numbered in the structure's order.", "With a least direct gap of only 1.02 eV in r²SCAN, the Raman strengths are rough, and in our test a gap of 1.2 eV gave ZnO the wrong strongest line. They grow fast as a gap narrows, so any error in the gap shows in them, and a laser of 2.33 eV that is near the real gap, or above it, gives other strengths, by resonance.", "The lowest frequency is too near zero to tell whether the crystal would distort, since for such a vibration a real one under 20 cm⁻¹ can't be told from an imaginary one."]}, "run_times": {"this_property": ["r²SCAN DFPT Γ-point phonons, permittivity and Born charges with their ground state (20 atoms, 60 k-points, further k-points of its own for the field's response): 5.0 min on 16 vCPUs (AMD EPYC).", "r²SCAN DFPT Γ-point phonons with their ground state (20 atoms, 240 k-points): 7.7 min on 16 vCPUs (AMD EPYC).", "r²SCAN DFPT Raman tensors and χ⁽²⁾ with their ground state (20 atoms, 48 k-points, 294-point k-mesh for the density and further k-points of its own for the field's response): 7.8 min on 16 vCPUs (AMD EPYC).", "Together these used 5.5 vCPU-hours."]}}